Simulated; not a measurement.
{"formula": "ScNi8", "space_group": "I4/mmm", "property": "Bader charges", "method": {"name": "r²SCAN, with Bader's analysis of the density", "program": "our DFT code", "known_error": "In our tests on over 100 crystals, our DFT code's and VASP's mean charges of an element differed by 0.01 e in the median, and by about 0.3 e at most, in perchlorates, where our DFT code's match a calculation with all the electrons."}, "notes": ["Sites are numbered by element in the order of the structure's list, and are given only where an element's atoms differ by 0.05 e or more.", "A Bader charge is not an oxidation state: in a salt it's usually smaller, and in an alloy it also counts how the atoms share the space.", "Our own script averages the atoms' charges, and gives any maximum of the density on a bond between two like atoms of a non-metal or metalloid to those atoms.", "Electrons between the atoms, as in an electride, count as an atom's unless the density has a maximum there.", "The remaining notes are on the crystal's structure and ground state.", "r²SCAN can give a metal moments that are too large, or that the real one lacks, and can choose the wrong order."], "structure": {"cell": {"a": 7.572, "c": 3.572}, "sites": [["Sc", "2a", 0, 0, 0], ["Ni", "8h", 0.326, 0.326, 0], ["Ni", "8i", 0.3397, 0, 0]], "relaxed_in": "r²SCAN", "starting_structure": "a calculated one from the Open Quantum Materials Database"}, "values": {"mean_charges_e": {"Sc": 1.5, "Ni": -0.19}, "charges_of_unlike_sites_e": {"Ni1": -0.24, "Ni2": -0.14}, "mean_basin_volumes_Å3": {"Sc": 9.1, "Ni": 11.7}}, "ground_state": {"method": "r²SCAN", "program": "our DFT code", "energy_above_hull_meV_per_atom": 64, "magnetic_order": "ferromagnetic"}, "run_times": {"this_property": ["Our DFT code, r²SCAN single point with Bader charges (9 atoms, 1,029 k-points, spin-polarised): 2.1 min on 4 vCPUs (Intel Xeon)."]}}